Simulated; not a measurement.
{"defect": "O in place of N", "place": "3.5 Å inside the electrode from interface 1", "stack": "monoclinic HfO₂(001) between TiN(111) electrodes", "series": ["O in place of N, in a stack of monoclinic HfO₂(001) between TiN(111) electrodes, by its depth"], "model": "The clean cell has 356 atoms and an area of 159 Å², with sides of 15.3 and 10.4 Å. It repeats the electrode and the oxide with no vacuum, so it's a shorted capacitor with two interfaces, whose outer planes of metal are 18.3 Å apart. The electrode is 7 atomic planes of rock-salt TiN(111), ending in Ti. It's strained by +2.5% and 0.0% in the plane, to fit the oxide, which has r²SCAN's lattice. The oxide has its exact formula, with no further oxygen for the electrode. From interface 1 to 2, its planes of 12 cations have 12, 24, 24, 24, 24, 24 and 12 O atoms before, between and after them. The learned potential PET-MAD annealed its faces from 2200 K, with springs that kept the electrode whole and the layers from mixing. r²SCAN took the lowest of 3 such stacks, tried 28 local disturbances on it (none of the last round lowered it by over 0.06 eV), and relaxed its atoms and period. It is one model, and a real interface has many structures.", "method": "Plane-wave PAW DFT, with waves that fade out about a cutoff of 510 eV and end at 561, a shifted 2×2×1 k-mesh and 0.2 eV of Gaussian smearing, extrapolated to none. The meta-GGA r²SCAN relaxed all the atoms. The screened hybrid HSE06, the meta-GGA LAK and the GGA PBEsol are single points on its structures. Each functional's last run had a search for lower electronic states, and a free spin unless a note says otherwise. A hybrid gives the oxide the widest gap of these, and is the least suited to the metal. The learned potential PET-MAD relaxed 11 starts at this site. r²SCAN relaxed 1 of the resulting forms. Before r²SCAN's lowest form was chosen, another learned potential relaxed 64 distortions of the best so far, which gave no new form to try. The lattice is the clean stack's. Every formation energy includes r²SCAN's step to a 4×4×1 mesh, which is −0.01 eV. The oxide's band edges are its bulk's in the same functional, lined up by the potential at its inner atoms. The cell is neutral, so any charge on the defect comes from the electrodes, whose Fermi level sets it. Every value is for this cell's 6.3 × 10¹³ defects per cm², with no correction to a lone defect. Inside the oxide that density favours smaller charges, lowers a positive defect's levels and raises a negative one's. No value has vibrations or temperature.", "known_errors": "Against 10 measured barriers for electrons, in stacks with stoichiometric interfaces, HSE06 was 1.34 eV off on average (42% of their size), mostly too low. That failed our check, as it did no better between like cases than predicting no change. Against 8 measured barriers for electrons, in stacks with oxidised interfaces, HSE06 was 0.80 eV off on average (25% of their size), mostly too low. That failed our check, as it did no better between like cases than predicting no change. A defect's shift of the barrier had the measured sign in 9 of 9 cases in HSE06, as a median over sites, though 7 of those medians were under 0.1 eV. No formation energy or size of a shift was checked. Where this model's barriers differ from a real gate's, a defect inside the oxide can take another charge there, and its energy differs by about its charge times that. In r²SCAN, doubling the cell's area (at one k-point) lowered the formation energies of charged defects inside the oxide by 0.07 to 0.21 eV in HfO₂ (four cases, averaging 3.5% of their mean size) and by 0.4 to 0.5 eV in SiO₂ (three, 23%). It moved two in amorphous Al₂O₃ by −0.1 and +0.7 eV, the second of which had rebuilt the small cell's glass, and two at an interface by up to 0.06 eV. A harder search, from other random starts, agreed within 0.02 eV in 22 of 23 sampled cases, and lowered one O vacancy in a glass by 1.4 eV (23%). Both used only PET-MAD. Further starts from another learned potential lowered 5 of 50 cases by over 0.1 eV, by a median of 0.4 eV (19%) and up to 4.8, and the method says whether this case had those. No search annealed, so a lower form can still be missed, above all in a glass.", "notes": ["In PBEsol the oxide's inner atoms hold a little charge at the Fermi level, in the tails of the electrode's states or in states of their own.", "In HSE06 the spins of far atoms differ from the clean stack's, which adds noise to that energy."], "conventions": "A formation energy exchanges atoms with O₂ molecules and N₂ molecules. Edges and peaks count from the Fermi level, and the near atoms' places from the defect, with z rising through the oxide from interface 1 to 2. The barrier runs from the Fermi level to the oxide's conduction edge. The bands' shift fades towards a far electrode because the two are shorted. The barrier's shift follows that of the bands back to the nearer interface, and a positive one raises the electrode's effective work function.", "the_site_in_the_clean_stack_in_r²SCAN": [{"atom": "N72", "bonds_angstrom": ["Ti 2.11", "Ti 2.13", "Ti 2.13", "Ti 2.13", "Ti 2.14", "Ti 2.15"], "bader_charge": -1.82}], "formation_energy_eV": {"HSE06": -1.54, "LAK": -1.73, "r²SCAN": -1.68, "PBEsol": -1.57}, "electron_barrier_of_the_clean_interface_eV": {"HSE06": 0.73, "LAK": 0.58, "r²SCAN": 0.5, "PBEsol": 0.34}, "shift_of_that_barrier_eV": {"HSE06": -0.01, "LAK": -0.01, "r²SCAN": -0.01, "PBEsol": -0.01}, "agreement_of_the_functionals": {"formation_energy": "the same sign in all, with a spread of 0.19 eV, or 12% of its mean size", "shift_of_the_barrier": "within 0.02 eV of zero in all, with a spread of 0.00 eV"}, "relaxed_structure": {"r²SCAN": {"bonds_angstrom": {"O357": {"Ti93": 2.18, "Ti52": 2.2, "Ti90": 2.21, "Ti55": 2.21, "Ti51": 2.22, "Ti94": 2.23}}, "largest_move_of_a_host_atom_angstrom": {"within 5 Å": 0.08, "beyond": 0.02}, "near_atoms_angstrom": {"O357": [0.0, 0.0, 0.0], "Ti93": [-0.01, -1.78, 1.26], "Ti52": [-0.02, 1.78, -1.29], "Ti90": [-1.59, 0.87, 1.25], "Ti55": [1.58, -0.88, -1.28], "Ti51": [-1.58, -0.89, -1.29], "Ti94": [1.58, 0.9, 1.29], "N33": [0.0, -1.71, -2.38], "N112": [-0.02, 1.7, 2.42], "N111": [-1.54, -0.9, 2.39], "N115": [1.55, -0.86, 2.4], "N73": [1.54, 2.57, -0.02], "N69": [-1.54, 2.57, -0.03], "N34": [1.55, 0.84, -2.44], "N75": [1.54, -2.59, -0.01], "N71": [-1.54, -2.6, -0.02], "N30": [-1.54, 0.88, -2.48]}}}, "electrons": {"HSE06": {"oxide_edges_nearest_the_defect_in_the_clean_stack_eV": {"valence": -4.95, "conduction": 0.73}, "bader_charges": {"O357": -1.49, "Ti93": 1.83, "Ti52": 1.82, "Ti90": 1.81, "Ti55": 1.84, "Ti51": 1.81, "Ti94": 1.85}, "their_changes_from_the_clean_stack": {"Ti93": -0.02, "Ti52": -0.02, "Ti90": -0.03, "Ti55": -0.02, "Ti51": -0.02, "Ti94": -0.02}, "spin_on_the_near_atoms_muB": 0.07, "shift_of_the_oxide's_bands_eV_by_distance_from_that_interface": {"4 Å": 0.0, "6 Å": 0.0, "9 Å": 0.0, "12 Å": 0.0, "14 Å": 0.0}}, "LAK": {"oxide_edges_nearest_the_defect_in_the_clean_stack_eV": {"valence": -4.22, "conduction": 0.58}, "bader_charges": {"O357": -1.47, "Ti93": 1.85, "Ti52": 1.84, "Ti90": 1.83, "Ti55": 1.86, "Ti51": 1.84, "Ti94": 1.87}, "their_changes_from_the_clean_stack": {"Ti93": -0.02, "Ti52": -0.02, "Ti90": -0.03, "Ti55": -0.02, "Ti51": -0.02, "Ti94": -0.02}, "spin_on_the_near_atoms_muB": 0.02, "shift_of_the_oxide's_bands_eV_by_distance_from_that_interface": {"4 Å": 0.0, "6 Å": 0.0, "9 Å": 0.0, "12 Å": 0.0, "14 Å": 0.0}}, "r²SCAN": {"oxide_edges_nearest_the_defect_in_the_clean_stack_eV": {"valence": -4.09, "conduction": 0.5}, "bader_charges": {"O357": -1.45, "Ti93": 1.79, "Ti52": 1.77, "Ti90": 1.77, "Ti55": 1.8, "Ti51": 1.77, "Ti94": 1.81}, "their_changes_from_the_clean_stack": {"Ti93": -0.02, "Ti52": -0.01, "Ti90": -0.02, "Ti55": -0.01, "Ti51": -0.02, "Ti94": -0.01}, "spin_on_the_near_atoms_muB": 0.01, "shift_of_the_oxide's_bands_eV_by_distance_from_that_interface": {"4 Å": 0.0, "6 Å": 0.0, "9 Å": 0.0, "12 Å": 0.0, "14 Å": 0.0}}, "PBEsol": {"oxide_edges_nearest_the_defect_in_the_clean_stack_eV": {"valence": -3.63, "conduction": 0.34}, "bader_charges": {"O357": -1.39, "Ti93": 1.69, "Ti52": 1.68, "Ti90": 1.68, "Ti55": 1.7, "Ti51": 1.68, "Ti94": 1.71}, "their_changes_from_the_clean_stack": {"Ti93": -0.01, "Ti52": -0.01, "Ti90": -0.02, "Ti55": -0.01, "Ti51": -0.01, "Ti94": -0.01}, "spin_on_the_near_atoms_muB": 0.0, "shift_of_the_oxide's_bands_eV_by_distance_from_that_interface": {"4 Å": 0.0, "6 Å": 0.0, "9 Å": 0.0, "12 Å": 0.0, "14 Å": 0.0}}}, "run_times": ["search of the defect's forms with the learned potential PET-MAD (356 atoms): 167 s on 16 vCPUs (AMD EPYC).", "relaxation with r²SCAN, 2 runs (356 atoms): 173 to 1,221 s each on 32 vCPUs (AMD EPYC).", "single point with r²SCAN, 2 runs (356 atoms): 1,857 to 2,931 s each on 32 vCPUs (AMD EPYC).", "relaxations with a learned potential, and not DFT (356 atoms): 9 s on one shared H100.", "single point with r²SCAN, 2 runs (356 atoms): 125 to 140 s each on one H200.", "run in the DFT code that needed a larger machine (356 atoms): 721 s on 60 vCPUs (Intel Xeon).", "single point with HSE06, 2 runs (356 atoms): 1,436 to 3,213 s each on one H200.", "single point with LAK, 2 runs (356 atoms): 3,599 to 3,915 s each on 32 vCPUs (AMD EPYC).", "single point with PBEsol, 2 runs (356 atoms): 675 to 1,166 s each on 32 vCPUs (AMD EPYC)."]}